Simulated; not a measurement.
{"formula": "Ti5Si3", "space_group": "P6_3/mcm", "property": "surface energy and work function", "of": {"face": "(1 0 -1 1)", "termination": "half a plane of Ti, with Si at 0.57 Å beneath it as cut"}, "method": {"name": "r²SCAN on a slab", "program": "dft", "known_error": "In our r²SCAN tests, work functions were 0.2 eV too low on average and up to 0.7 (37 faces of 16 crystals), and five elements' mean surface energies within 21% of measurement; compounds' are untested."}, "notes": ["The surface stress is rough: in our test on one face of a metal, it went from 0.8 to 1.9 N/m with the mesh and the thickness.", "The cut leaves half of one plane on each side, and a face that ends in a whole plane can have very different values.", "The cut breaks 29.4 Ti–Ti (2.55 to 3.23 Å) and 26.1 Ti–Si (2.56 to 2.76 Å) bonds per nm², for the two new faces together.", "The slab is bare and stoichiometric. A learned potential (PET-OMat) chose its cut and starting positions, from which r²SCAN relaxed it. A reconstruction may have been missed, and no other thickness was tried."], "values": {"surface_energy_J_per_m2": 2.36, "work_function_eV": 3.55, "tensile_surface_stress_averaged_over_directions_N_per_m": 2.0, "outer_atoms_move_out_from_slab_middle_A": {"Ti": -0.27}}, "measured": ["Measured on Ti5Si3 (P63/mcm): work function 3.71 eV."], "structure": {"cell": {"a": 7.446, "c": 5.109}, "sites": [["Ti", "4d", "1/3", "2/3", 0], ["Ti", "6g", 0.2505, 0, 0.25], ["Si", "6g", 0.608, 0, 0.25]], "relaxed_in": "r²SCAN", "starting_structure": "a measured one from the Crystallography Open Database", "slab": {"atoms": 48, "thickness_A": 12.0, "surface_cell": {"a": 7.45, "b": 9.03, "gamma": 65.7}}}, "ground_state": {"method": "r²SCAN", "program": "dft", "energy_above_hull_meV_per_atom": 0, "magnetic_order": "none"}, "notes_on_the_results": {"notes": ["Another cut of this face gives 2.39 J/m², as the mean of its two sides."]}, "run_times": {"this_property": ["The learned potential PET-OMat, first guess at the structure, which DFT may not use (16 atoms): 11 s on 4 vCPUs (AMD EPYC).", "The learned potential PET-OMat, screening and relaxations of candidate slabs, 3 runs (at most 112 atoms): from 34 s (1 face) to 92 s (11 faces) on 16 vCPUs (AMD EPYC), summing to 2.7 min.", "r²SCAN relaxation in a fixed cell, 5 runs (cell with vacuum): from 66 s (32 atoms, 25 k-points, 4 steps) to 10 min (48 atoms, 20 k-points, 5 steps) on 16 vCPUs, summing to 21 min.", "r²SCAN single point, 8 runs: from 12 s (16 atoms, 832 k-points) to 99 s (48 atoms, 48 k-points, cell with vacuum) on 16 vCPUs, summing to 7.3 min.", "Together these used 8.3 vCPU-hours.", "These runs were for 5 cuts of its faces together."]}}